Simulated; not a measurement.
{"formula": "La2Ru3", "space_group": "Cmce", "property": "electric field gradients and quadrupole couplings", "method": {"name": "r²SCAN", "program": "dft", "known_error": "In our tests on 74 crystals, 83 quadrupole couplings of various elements lay typically 10% from the measured ones, and within 25% four times in five, though small ones can be far off."}, "notes": ["The gradients are for atoms at rest. Vzz is the tensor's principal value of largest size. A coupling is the size of eQVzz/h, for the isotope's tabulated quadrupole moment Q (Stone, IAEA, INDC(NDS)-0833, 2021). A site's number counts its element's sites in the structure's order."], "caution": "Some of these results are doubtful; see the notes after them.", "structure": {"cell": {"a": 6.045, "b": 9.861, "c": 7.37}, "sites": [["La", "8f", 0, 0.1666, 0.4081], ["Ru", "4a", 0, 0, 0], ["Ru", "8e", 0.25, 0.4347, 0.25]], "relaxed_in": "r²SCAN", "starting_structure": "a calculated one from the Alexandria database"}, "values": {"sites": {"La": {"Vzz_1e21_V_per_m2": 8.56, "asymmetry": 0.71, "Vzz_axis": "along a", "isotope": "139La", "quadrupole_coupling_size_MHz": 42.7, "highest_NQR_line_MHz": 8.66}, "Ru1": {"Vzz_1e21_V_per_m2": 3.54, "asymmetry": 0.6, "isotope": "101Ru", "quadrupole_coupling_size_MHz": 39.4, "highest_NQR_line_MHz": 11.1}, "Ru2": {"Vzz_1e21_V_per_m2": -7.39, "asymmetry": 0.61, "isotope": "101Ru", "quadrupole_coupling_size_MHz": 82.3, "highest_NQR_line_MHz": 23.2}}}, "ground_state": {"method": "r²SCAN", "program": "dft", "energy_above_hull_meV_per_atom": 12, "magnetic_order": "none"}, "notes_on_the_results": {"notes": ["At Ru1 and Ru2, a coarser mesh of k-points may change the gradient by up to a quarter, or by 0.04 × 10²¹ V/m² where it is small."]}, "run_times": {"this_property": ["r²SCAN single point with electric field gradients, 2 runs (10 atoms): 14 s (896 k-points) and 31 s (1,728 k-points) on 16 vCPUs (AMD EPYC)."]}}